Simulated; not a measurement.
{"formula": "Sr2MgRhO6", "space_group": "I4/m", "property": "band gap and magnetic moments under pressure", "method": {"name": "r²SCAN, from cells of slightly less and more volume with the shape and atoms relaxed, at 0 K", "program": "dft", "known_error": "In our tests of r²SCAN on nine mostly stiff crystals without moments, the gap's dE/d ln V was on average 1.0 eV from the measured one and its dE/dP 7 meV per GPa, though a soft crystal's error per GPa can be many times that, and those tests say nothing of a magnet's slopes."}, "notes": ["The remaining notes are on the crystal's structure and ground state.", "r²SCAN can choose the wrong magnetic order, or give one to a crystal that really has none."], "caution": "Some of these results are doubtful; see the notes after them.", "values": {"gap_slope_with_pressure_meV_per_GPa": null, "gap_slope_with_log_volume_eV": null, "least_direct_gap_slope_with_log_volume_eV": null, "log_moment_slope_with_log_volume": null, "hydrostatic_bulk_modulus_GPa": null}, "structure": {"cell": {"a": 5.534, "c": 7.922}, "sites": [["Sr", "4d", 0, 0.5, 0.25], ["Mg", "2a", 0, 0, 0], ["Rh", "2b", 0, 0, 0.5], ["O", "4e", 0, 0, 0.2576], ["O", "8h", 0.2241, 0.2914, 0]], "relaxed_in": "r²SCAN", "starting_structure": "a calculated one from the Alexandria database"}, "ground_state": {"method": "r²SCAN", "program": "dft", "energy_above_hull_meV_per_atom": 0, "band_gap_eV": 0.29, "magnetic_order": "antiferromagnetic"}, "notes_on_the_results": {"notes": ["Under pressure the cell's shape doesn't follow smoothly, so the numbers that follow may be far off, and don't count as results. With 1% less and more volume (steps of 0.01 in ln V), and the shape and atoms relaxed, in the same magnetic order, the pressure changes by +2.41 and −3.61 GPa, which is a bulk modulus of 301 GPa. Each 1% of volume changes a by −0.05% and c by 1.09%. The r²SCAN gap changes by −67 meV when squeezed and by +29 meV when stretched. Those make no single slope. The squeezed side alone gives a dE/d ln V of 6.69 eV and the stretched side 2.94, and neither counts as a result. The least direct gap changes by −67 meV when squeezed and by +29 meV when stretched. Those make no single slope. The squeezed side alone gives a dE/d ln V of 6.69 eV and the stretched side 2.94, and neither counts as a result. The integral of the spin density's size, which is 0.28 μB per atom, changes by −0.29% when squeezed and by +0.50% when stretched, so d ln m/d ln V is 0.40.", "Its elastic constants didn't settle whether the structure is mechanically stable, and these results are for it with its symmetry kept.", "The remaining notes are on the crystal's structure and ground state.", "The crystal's relaxation began in space group P2_1/c with 20 atoms in the primitive cell, and ended within 0.03 Å of the higher symmetry of space group I4/m.", "Without a U, the gap in r²SCAN of a compound with moments on an open d shell can be several times too narrow.", "The ground state leaves out spin–orbit coupling, which is strong on Rh, and can change or remove the moments, and with them the order and any gap."]}, "run_times": {"this_property": ["r²SCAN relaxation in a fixed cell, 11 runs (40 atoms, 90 k-points, spin-polarised): from 46 s (1 step) to 3.9 min (5 steps) on 16 vCPUs, summing to 23 min.", "r²SCAN single point, 3 runs (20 atoms, 150 k-points, spin-polarised): 14 to 19 s each on 16 vCPUs, summing to 48 s.", "r²SCAN single point with band energies, 3 runs (20 atoms, 150 k-points, bands at 275 k-points, spin-polarised): 24 to 38 s each on 16 vCPUs, summing to 96 s.", "Together these used 6.9 vCPU-hours."]}}